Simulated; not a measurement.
{"formula": "LiNpNSe", "space_group": "R-3m", "property": "orbital make-up of the electronic states", "method": {"name": "r²SCAN, with Löwdin's projections of the states", "program": "our DFT code", "known_error": "In our tests on 61 crystals, our DFT code and VASP agreed within 0.05 eV on a centre and 1 point on a share nine times in ten, but another choice of orbitals often changes a share by 10 to 60% of itself, and typically moves a centre by 0.1 eV, or by 0.3 for an early metal's d and 0.7 for a metal's p."}, "notes": ["Our DFT code projects the states on free atoms' orbitals, made orthogonal by Löwdin's method, and our own script averages over energy, so counts and shares are approximate.", "A shell's centre is the mean energy of the middle 80% of its filled states, over all its element's atoms, and its marks are the means around their 10% and 90% points. Its count includes its share of the bonds, so a formally empty shell has one too.", "What a shell has below the lowest energy that is counted, as in the 2s bands of N, O and F, is left out, so its count can be short.", "Energies are from the valence-band top, and states are counted down to −12 eV. A shell may have gaps between its marks, so its centre is a mean and needn't be a level. Weight in a distant band can pull a mark far out, and the centre too.", "In reality the 5f states of Np are much changed by spin–orbit coupling and by correlation, which are left out, so their figures are only a rough guide.", "The shares of the highest filled and the lowest empty state are means over any states that are degenerate with them. Those within 0.3 eV can differ, since a flatter band nearby can outweigh that state.", "The rest of the states lies in shells that aren't named, such as most elements' outer s, or in no orbital, as between the atoms. Most metals' empty p shells aren't projected on, so their neighbours' counts and shares take in part of that weight.", "The d shell of Np is wide enough to take in part of the neighbours' states, so its weight in the filled states can be too high.", "These states are calculated without spin–orbit coupling, which would split Se 4p.", "The remaining notes are on the crystal's structure and ground state.", "A partly filled 5f shell has several states in r²SCAN, and a calculation can end in one that is up to 0.1 eV per atom above the lowest, with another gap and another ranking of the magnetic orders.", "The ground state's moments on neptunium are the spins alone, without the orbital moments that spin–orbit coupling brings. The real moments on neptunium, and their order, may be quite different, or they may vanish.", "r²SCAN puts the filled 5f levels of neptunium too high and the empty ones too low, so the real gap may be much wider than r²SCAN's.", "With spin–orbit coupling a gap in r²SCAN is usually too narrow, so it needn't be nearer the real one than the gap without.", "r²SCAN can choose the wrong magnetic order, or give one to a crystal that really has none."], "values": {"filled_shells": {"Np 6d": {"electrons_per_atom": 1.7, "centre_eV": -3.19, "lower_mark_eV": -4.3, "upper_mark_eV": -1.3}, "Np 5f": {"electrons_per_atom": 3.8, "centre_eV": -1.03, "lower_mark_eV": -2.8, "upper_mark_eV": -0.4}, "N 2p": {"electrons_per_atom": 3.8, "centre_eV": -2.88, "lower_mark_eV": -4.1, "upper_mark_eV": -1.4}, "Se 4p": {"electrons_per_atom": 4.9, "centre_eV": -2.59, "lower_mark_eV": -4.0, "upper_mark_eV": -1.4}}, "shares_within_0.3_eV_of_the_valence_band_top_percent": {"Np 5f": 68, "N 2p": 26, "Np 6d": 3, "Se 4p": 1, "the rest": 2}, "shares_within_0.3_eV_of_the_conduction_band_bottom_percent": {"Np 5f": 92, "Np 6d": 4, "N 2p": 2, "Se 4p": 1, "the rest": 1}, "shares_of_the_highest_filled_state_percent": {"Np 5f": 55, "N 2p": 39, "Np 6d": 2, "Se 4p": 1, "the rest": 3}, "shares_of_the_lowest_empty_state_percent": {"Np 5f": 81, "Np 6d": 15, "N 2p": 4, "the rest": 1}}, "structure": {"cell": {"a": 3.904, "c": 31.591}, "sites": [["Li", "6c", 0, 0, 0.1938], ["Np", "6c", 0, 0, 0.378], ["N", "6c", 0, 0, 0.3054], ["Se", "6c", 0, 0, 0.1104]], "relaxed_in": "r²SCAN", "starting_structure": "a calculated one from the Alexandria database"}, "ground_state": {"method": "r²SCAN", "program": "our DFT code", "energy_above_hull_meV_per_atom": 37, "magnetic_order": "antiferromagnetic"}, "run_times": {"this_property": ["Our DFT code, r²SCAN single point with density of states (8 atoms, 9×9×9 k-mesh, 17×17×17 k-mesh for the density of states, spin-polarised): 2.3 min on 16 vCPUs (Intel Xeon)."]}}